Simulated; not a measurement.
{"formula": "DyCu2Ge2", "space_group": "I4/mmm", "property": "optical response and colour of a metal", "method": {"name": "r²SCAN", "program": "our DFT code", "known_error": "In our tests on 21 metals, its reflectance near 633 nm missed the measured one by 4 percentage points in the median, but by 19 to 28 in copper, TiN and AuAl₂, and in an earlier test by 38 in VN."}, "notes": ["The spectrum is that of independent particles, without local fields or spin–orbit coupling. The free electrons' damping isn't calculated, but taken as 0.1 eV. The transitions between bands are smeared by 0.1 eV, and their lifetimes, which would smooth peaks and dips, are left out.", "A reflectance is a flat surface's at normal incidence, and the colour is that of its mirror reflection in daylight. They and ε are means over polarisations. The film is free-standing and has that mean ε, and the sunlight is AM1.5G. The sphere is far smaller than the wavelength, and a value for a range is a mean over photon energy. The dip is the lowest clear local minimum from 390 to 750 nm, and its place is only rough.", "r²SCAN puts the filled d bands of Cu too high, so any transitions from them begin too low, in a true metal by some tenths of an eV. The 4f electrons of Dy are held in the core, so every transition from or to them is missing.", "The lowest plasmon is taken as the first energy at which ε₁ rises through zero with an ε₂ under 2, or under 5 if that zero is sharp. The strongest peak of energy loss can lie far higher. Over 8 eV ε₁ often grazes zero, so the plasmon can be many eV wide, and another zero could have counted. Its energy hasn't been tested against measurement.", "The remaining notes are on the crystal's structure and ground state.", "Dy is calculated as trivalent, with its 4f electrons held in the core, so their moment and levels are left out. Its PAW file is pslibrary's, regenerated with an added f projector that was set by agreement with VASP."], "structure": {"cell": {"a": 4.023, "c": 10.241}, "sites": [["Dy", "2a", 0, 0, 0], ["Cu", "4d", 0, 0.5, 0.25], ["Ge", "4e", 0, 0, 0.3807]], "relaxed_in": "r²SCAN", "starting_structure": "a calculated one from the Materials Project"}, "values": {"unscreened_plasma_energy_of_free_electrons_eV": 4.84, "least_unscreened_plasma_energy_over_polarisations_eV": 4.61, "polarisation_of_plasmon_and_onset": "none, as they are those of the mean ε", "lowest_plasmon_eV": 16.25, "interband_onset_eV": null, "reflectance_percent": {"450 nm": 48, "550 nm": 47, "633 nm": 51, "650 nm": 53}, "permittivity_at_633_nm": {"ε1": -1.6, "ε2": 16}, "dip_in_reflectance": {"wavelength_nm": 510, "reflectance_percent": 44}, "interband_ε2": {"0.5 eV": 24, "0.75 eV": 23, "1 eV": 28, "1.25 eV": 27, "1.5 eV": 28, "2 eV": 15, "3 eV": 13, "5 eV": 10}, "plasmonic_quality_−ε1/ε2_at_633_nm": 0.1, "colour_CIELAB": {"L*": 75, "a*": 4, "b*": 0, "C*": 4}, "sunlight_absorbed_by_an_opaque_piece_percent": 45, "daylight_through_a_10_nm_film_percent": 31, "width_of_hyperbolic_range_eV": 0.0, "absorption_of_a_small_sphere_in_water_um2_per_um3": {"400 to 700 nm": 16, "700 to 1350 nm": 5.5}, "mean_interband_ε2_from_800_to_2500_nm": 26}, "ground_state": {"method": "r²SCAN", "program": "our DFT code", "energy_above_hull_meV_per_atom": 0, "magnetic_order_without_4f_moments": "none"}, "notes_on_the_results": {"notes": ["The free electrons' plasma energy is 4.84 eV (5.0 across c and 4.6 along c). The mean ε₁ first rises through zero at 0.92 eV, but with an ε₂ of 27 that is too damped to count as a plasmon. The lowest zero that is sharp, or has little loss, is the plasmon at 16.25 eV.", "Up to 8 eV, the mean ε₂ of the transitions between bands has a local peak of 28 at 1.4 eV. It is already over 1 at 0.3 eV, the lowest energy that is looked at, so no onset is given. A clear window, in which it stays under 1 just above the plasmon, is looked for only where the plasmon lies under 5 eV.", "At 633 nm, by axis, ε is 0.40 + 14i across c and −5.7 + 20i along c. Depending on the polarisation, it reflects 47% across c and 60% along c, a contrast of 13 points.", "The absorption of a small sphere of it in water has no strong, clear peak between 0.5 and 5 eV, but rises to 50 μm² per μm³ by 5 eV. The sphere's plasmon needs ε₁ near −3.5 and a small ε₂.", "From 3.10 eV to 4.17 eV, ε₁ is negative for one polarisation and positive for another, and that is the widest of several such stretches. But to count as hyperbolic it has to be larger in size than ε₂ in both, and no such range is 0.05 eV wide. Within that stretch it comes nearest at 3.88 eV, where ε is 1.6 + 11i across c and −1.1 + 10i along c."]}, "run_times": {"this_property": ["Our DFT code, r²SCAN single point with independent-particle optics (5 atoms, 864 k-points, 31 empty bands): 2.9 min on 4 vCPUs (AMD EPYC)."]}}